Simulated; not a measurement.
{"formula": "Pt2IrSe6", "space_group": "C2/m", "property": "plasma frequency and Fermi velocity", "method": {"name": "r²SCAN+rVV10", "program": "The DFT code and BoltzTraP2 26.3.1", "known_error": "In our tests on 28 metals, its plasma frequencies missed the measured ones by 13% in the median and were mostly too high, most of all in the magnets Fe and FeSn, at 1.7 and 2.6 times the measured."}, "notes": ["BoltzTraP2 interpolated the bands from 313 irreducible k-points. The sums over the Fermi surface are at 300 K, without spin–orbit coupling. The plasma frequency is Drude's, unscreened. All electrons are taken to have one mean free path λ, which isn't calculated. Correlations that make electrons heavier are left out."], "values": {"plasma_frequency_eV": 2.26, "rms_fermi_velocity_1e5_m_per_s": 3.67, "resistivity_times_mean_free_path_1e-16_ohm_m2": 37.6, "lowest_plasma_frequency_eV": 1.4, "highest_plasma_frequency_eV": 2.78, "resistivity_times_mean_free_path_along_best_axis_1e-16_ohm_m2": 25.0, "resistivity_times_mean_free_path_along_worst_axis_1e-16_ohm_m2": 100}, "structure": {"cell": {"a": 15.522, "b": 3.688, "c": 6.925, "beta": 98.47}, "sites": [["Pt", "4i", 0.3337, 0, 0.6656], ["Ir", "2a", 0, 0, 0], ["Se", "4i", 0.161, 0, 0.0881], ["Se", "4i", 0.1702, 0, 0.5804], ["Se", "4i", 0.4956, 0, 0.7568]], "relaxed_in": "r²SCAN+rVV10", "starting_structure": "a calculated one from the Alexandria database"}, "ground_state": {"method": "r²SCAN+rVV10", "program": "dft", "energy_above_hull_meV_per_atom": 53, "magnetic_order": "none"}, "notes_on_the_results": {"notes": ["The plasma frequency is 2.78 eV along b, 2.36 at 31° from [101] and 1.40 at 11° from [10−1], with a root mean square of 2.26. On their own k-mesh, these sums have 0.31 states per eV and atom at the Fermi level.", "The resistivity times λ is 25.0 × 10⁻¹⁶ Ω m² along b, 33.5 at 30° from [101] and 100 at 13° from [10−1], with a harmonic mean of 37.6."]}, "run_times": {"this_property": ["r²SCAN+rVV10 single point with band energies, 3 runs (9 atoms, 240 k-points): from 14 s (bands at 128 k-points) to 18 s (bands at 313 k-points) on 16 vCPUs (AMD EPYC), summing to 48 s.", "BoltzTraP2, band interpolation and Boltzmann transport, 2 runs (9 atoms, 4 bands): 2 s (128 irreducible k-points) and 2 s (313 irreducible k-points) on 4 vCPUs (AMD EPYC).", "Together these used 13 vCPU-minutes."]}}